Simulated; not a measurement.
{"property": "adsorption energy", "adsorbate": "SiMe3(NC4H8)", "adsorbate_name": "trimethyl(pyrrolidino)silane", "adsorbate_formula": "C7H17NSi", "surface": "bare Ru(0001)", "series": ["Adsorption of trimethylsilyl compounds, Me3SiX, on bare Ru(0001), changing the group X", "Adsorption of SiMe3(NC4H8) on the close-packed faces of bare metals, changing the metal", "Adsorption of SiMe3(NC4H8) on the metals, nitrides and oxides that meet in selective deposition, changing the surface", "Adsorption of SiMe3(NC4H8) on Ru(0001), changing how the surface is ended"], "definition": "The energy of the slab with one adsorbate, less those of the relaxed clean slab and the free adsorbate, so that a negative one means binding. It has no zero-point, thermal or spin–orbit term.", "method": "Plane-wave PAW DFT, with a dipole correction and Gaussian smearing of 0.2 eV, extrapolated to none. r²SCAN+rVV10 relaxed the slabs at a cutoff of 570 eV with a shifted 2×2 mesh, and their energies are single points with a shifted 3×3 mesh. rev-vdW-DF2 and vdW-DF2 each relaxed the lowest structure and its references again, with no search of its own (so a looser form may be lower in it) and with the slab scaled to its own lattice, at 510 eV (570 for vdW-DF2). The free adsorbate is in a box, at Γ with 0.01 eV of smearing, relaxed from a conformer that the learned potential OrbMol chose. The DFT code's cutoffs are the middle of a smooth edge, and its single points have its search for lower electronic states. The slab's runs have no spin.", "slab": "The slab was cut from the bulk crystal, with 4 atomic layers. The lowest 2 are held at the bulk's places. Its cell has 64 Ru, and one adsorbate on one side, which is 0.99 per nm².", "search": "The learned potential PET-MAD with D3 and another learned potential proposed poses from 240 starts and 48 further moves. DFT took a few steps in 10 trials, and went on to relax 4. The search was for the whole molecule, and didn't look for its reactions, whose products may lie much lower. Starts were put in contact, so a barrier may lie between the gas and a structure here.", "known_errors": "Against 16 measured energies of NH₃ and small organic molecules on Cu, Ag, Au and Pt, r²SCAN+rVV10 failed our check. It missed them by 0.22 eV on average (31% of their mean), always binding too strongly, and changes between like cases by 0.22 eV (42%). The other methods' errors in the energies were 11% in rev-vdW-DF2, 34% in vdW-DF2 and 55% in RPBE (4 cases). None of those adsorbates had Si. Against the RPA on its own structures, on Cu, Ru, Mo and TiN, r²SCAN+rVV10 bound molecules more strongly by 0.42 eV on average (44%, in 38 cases), and atoms and radicals by 0.45 eV (12%, in 17). rev-vdW-DF2 did so by 21% and 13%. In 70 random cases, two searches that were at least as thorough as this one differed by over 0.05 eV in five (by up to 1.2 eV, or about 50%), and in a sixth only one of them found a minimum with the molecule whole. So a lower structure is missed in a few per cent or more. In 25 cases, 1.3 to 2 times the area moved the energy by 0.02 eV on average (1%), and 0.19 at most. On ten metallic faces two more held layers moved CO's and O's energies by 0.06 eV on average (2%), and by 0.13 at most.", "notes": ["Relaxed again without the slab, the molecule ended 0.01 eV below its first form in r²SCAN+rVV10, and the energies count from that lower one, which needn't be the lower in the other functionals."], "adsorption_energy_eV": {"r²SCAN+rVV10": -1.51, "rev-vdW-DF2": -1.2, "vdW-DF2": -0.78}, "agreement": "The 3 functionals agree on the sign. They span 0.73 eV, or 48% of r²SCAN+rVV10's value.", "log10_of_the_desorption_rate_per_s": {"about": "Only an estimate, which takes the binding energy for the barrier. Its prefactor of 1e16 per second is assumed, and could be off by two or three powers of ten. Each 0.1 eV of error in the energy is about another, and r²SCAN+rVV10 mostly binds too strongly, so the true rate is probably higher, and may lie outside the range. A reaction may come first.", "150 °C": {"r²SCAN+rVV10": -2, "range_over_the_functionals": [-2, 7]}, "300 °C": {"r²SCAN+rVV10": 3, "range_over_the_functionals": [3, 9]}}, "in_r²SCAN+rVV10": {"geometry": {"about": "A bond here is a distance within 0.4 Å of the sum of two covalent radii, or 0.3 Å with H.", "binding": "Its N is bonded to 1 Ru of the surface.", "bonds_to_the_surface": {"adsorbate N (which had bonds to 2 C and 1 Si) to surface Ru": {"ang": [2.41], "bond_index_ICOBI": [0.26]}}, "height_of_its_lowest_N_over_the_outermost_Ru_ang": 2.51, "its_most_changed_bonds_free_and_adsorbed_ang": {"Si–N": [[1.724, 1.806]], "C–N": [[1.465, 1.508], [1.47, 1.503]], "C–H": [[1.092, 1.109], [1.094, 1.111], [1.092, 1.104], [1.098, 1.11]]}, "angles_free_and_adsorbed_deg": {"at its bonded N": [[110.1, 122.0, 123.6], [105.8, 106.6, 110.8]]}, "largest_move_in_the_slab_but_for_H_ang": {"Ru": 0.11}, "shortest_distance_to_its_periodic_images_ang": 4.19}, "parts_of_the_energy_eV": {"straining_the_slab": 0.11, "straining_the_adsorbate": 0.39, "between_its_periodic_images_without_the_slab": -0.02, "joining_the_two_in_those_shapes": -1.99}, "rVV10's_term_within_the_whole_eV": -0.92, "bader_charges_e": {"net_on_the_adsorbate's_atoms": 0.02, "at_its_closest_bonds_before_and_after": {"adsorbate N (which had bonds to 2 C and 1 Si)": [-1.51, -1.38], "surface Ru": [-0.06, 0.08]}}, "dipole_of_the_free_adsorbate_debye": 0.63, "work_function_clean_and_covered_eV": [5.15, 3.42], "d_band_centre_of_the_clean_site_from_the_fermi_level_eV": {"Ru": -1.59}, "other_relaxed_structures": [{"binding": "Its N is bonded to 1 Ru of the surface; 2 of its H are each bonded to 1 Ru of the surface.", "closest_bonds": ["adsorbate N (which had bonds to 2 C and 1 Si) to surface Ru, 2.42 Å", "adsorbate H (which had bonds to 1 C) to surface Ru, 2.04 Å"], "energy_from_the_same_zero_eV": -1.46}, {"binding": "1 of its H is bonded to 1 Ru of the surface.", "closest_bonds": ["adsorbate H (which had bonds to 1 C) to surface Ru, 2.00 Å"], "energy_from_the_same_zero_eV": -1.27}], "structure": {"about": "In Å, from the slab's nearest atom, with z along the outward normal.", "cell_ang": [[10.788, 0.0, 0.0], [-5.394, 9.343, 0.0], [0.0, 0.0, 30.0]], "adsorbate": ["Si -1.15 3.68 3.43", "C 0.48 4.44 2.98", "H 0.46 5.12 2.10", "H 0.79 5.10 3.80", "H 1.29 3.72 2.82", "C -2.59 4.84 3.20", "H -3.18 4.64 2.29", "H -3.30 4.76 4.03", "H -2.26 5.88 3.14", "C -1.02 3.25 5.25", "H -0.90 4.18 5.81", "H -1.90 2.75 5.65", "H -0.15 2.63 5.48", "C -1.36 0.06 3.75", "C -2.76 0.22 3.16", "C -2.87 1.71 2.94", "N -1.49 2.16 2.52", "C -0.55 1.07 2.94", "H -1.36 0.32 4.81", "H -0.96 -0.95 3.64", "H -2.82 -0.34 2.20", "H -3.56 -0.18 3.78", "H -3.62 1.98 2.18", "H -3.17 2.20 3.87", "H 0.32 1.46 3.46", "H -0.14 0.56 2.04"], "nearest_atoms_of_the_slab": ["Ru 0.00 0.00 0.00", "Ru 0.00 4.70 0.02", "Ru -2.72 -0.02 -0.01", "Ru -4.08 2.35 0.00", "Ru -2.72 4.71 0.01", "Ru -1.37 2.35 0.12", "Ru 1.34 7.03 -0.01", "Ru 1.37 2.34 -0.01", "Ru 2.71 4.69 -0.01", "Ru -5.41 4.68 0.00", "Ru -1.35 -2.34 0.00", "Ru -1.36 7.04 0.00", "Ru -5.42 0.01 0.00", "Ru -4.05 7.03 0.00", "Ru 2.70 0.01 0.00", "Ru -6.76 2.35 0.01"]}}, "as_the_other_functionals_relaxed_it": {"rev-vdW-DF2": {"lattice_longer_by_percent": 0.5, "bond_from_its_N_to_Ru_ang": 2.46}, "vdW-DF2": {"lattice_longer_by_percent": 3.6, "binding": "No atom of it is within bonding distance of the surface, and it has no ordinary hydrogen bond.", "distance_from_its_H_to_Ru_ang": 2.53}}, "orbital_levels_from_the_vacuum_eV": {"about": "An empty level within 1.2 eV of the vacuum is left out.", "r²SCAN+rVV10": {"free_adsorbate": {"highest_filled": -4.74}}}, "runs_below": "They are those on the slab with its adsorbate, and any that ran out of memory. The references' had like inputs, and are left out with their warnings. The first steps were stopped after six on purpose, which the DFT code can call a failure.", "run_times": ["run in the DFT code that needed more memory, 2 runs: 47 to 68 s each on 8 vCPUs (AMD EPYC).", "relaxations with a learned potential, and not DFT (90 atoms): 23 s on one shared H100.", "search for poses with the learned potential PET-MAD-S 1.6.0 and D3 (90 atoms): 1,760 s on 16 vCPUs (AMD EPYC).", "r²SCAN+rVV10 first steps from several poses in the DFT code, 3 runs (90 atoms): 770 to 1,449 s each on 8 vCPUs (AMD EPYC).", "r²SCAN+rVV10 relaxation, 4 runs (90 atoms): 111 to 828 s each on 8 vCPUs (AMD EPYC).", "r²SCAN+rVV10 single point, 3 runs (90 atoms): 417 to 850 s each on 8 vCPUs (AMD EPYC).", "rev-vdW-DF2 relaxation (90 atoms): 548 s on 8 vCPUs (AMD EPYC).", "rev-vdW-DF2 single point (90 atoms): 126 s on 8 vCPUs (AMD EPYC).", "vdW-DF2 relaxation (90 atoms): 653 s on 8 vCPUs (AMD EPYC).", "vdW-DF2 single point (90 atoms): 56 s on 16 vCPUs (AMD EPYC)."]}